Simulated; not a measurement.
{"formula": "La6Au2N", "space_group": "P2_1/c", "property": "electric field gradients and quadrupole couplings", "method": {"name": "r²SCAN", "program": "dft", "known_error": "These runs use the DFT code's usual PAW data, as the ground state did."}, "notes": ["The gradients are for atoms at rest. Vzz is the tensor's principal value of largest size. A coupling is the size of eQVzz/h, for the isotope's tabulated quadrupole moment Q (Stone, IAEA, INDC(NDS)-0833, 2021). A site's number counts its element's sites in the structure's order.", "Spin–orbit coupling is left out, which can move the gradients at and beside Au. In our tests it moved some heavy elements' by next to nothing, and Bi's in Bi₂Se₃ by over half.", "At La1, La2, La3 and N, a coarser mesh of k-points may change the gradient by up to a quarter, or by 0.04 × 10²¹ V/m² where it is small.", "The gradients are those of the magnetic state, whose order, uneven filling of the orbitals or slight distortion can give a site a gradient or an asymmetry that the structure's symmetry forbids. Where it makes a site's atoms differ, the largest is given. An NQR line leaves out the hyperfine field of that order, which would split it."], "caution": "Some of these results are doubtful; see the notes after them.", "values": {"sites": {"La1": {"Vzz_1e21_V_per_m2": -11.1, "asymmetry": 0.82, "isotope": "139La", "quadrupole_coupling_size_MHz": 55.4, "highest_NQR_line_MHz": 11.0}, "La2": {"Vzz_1e21_V_per_m2": -13.6, "asymmetry": 0.97, "isotope": "139La", "quadrupole_coupling_size_MHz": 67.6, "highest_NQR_line_MHz": 13.0}, "La3": {"Vzz_1e21_V_per_m2": -9.44, "asymmetry": 0.81, "isotope": "139La", "quadrupole_coupling_size_MHz": 47.0, "highest_NQR_line_MHz": 9.37}, "Au": {"Vzz_1e21_V_per_m2": 21.9, "asymmetry": 0.26, "Vzz_axis": "at 57° to its shortest bond (to La)", "isotope": "197Au", "quadrupole_coupling_size_MHz": 289, "highest_NQR_line_MHz": 146}, "N": {"Vzz_1e21_V_per_m2": 0.57, "asymmetry": 0.23, "isotope": "14N", "quadrupole_coupling_size_MHz": 0.28, "highest_NQR_line_MHz": 0.226}}}, "structure": {"cell": {"a": 6.861, "b": 7.472, "c": 12.498, "beta": 123.3}, "sites": [["La", "4e", 0.1129, 0.0251, 0.2366], ["La", "4e", 0.2301, 0.706, 0.0563], ["La", "4e", 0.3635, 0.1781, 0.0554], ["Au", "4e", 0.3025, 0.0956, 0.7445], ["N", "2a", 0, 0, 0]], "relaxed_in": "r²SCAN", "starting_structure": "a calculated one from the Alexandria database"}, "ground_state": {"method": "r²SCAN", "program": "dft", "energy_above_hull_meV_per_atom": 20, "magnetic_order": "ferromagnetic", "kind_of_order_is_decided_in_this_method": false}, "notes_on_the_results": {"notes": ["By Löwdin's projections in the DFT code, Au's d orbitals hold 9.51 electrons, and dxy + dx²−y² − (dxz + dyz)/2 − dz² is 0.00, with z along the axis of Vzz. These counts move charge from anions to cations, so they compare only between sites with like neighbours, and to about 0.03 electron. A positive imbalance makes Vzz more positive, but uneven p orbitals, which aren't counted, often outweigh it.", "The gradient at Au is less sure than the known error says. Those of linear gold(I) were 11 to 38% too small, and those of square-planar gold(III) up to 1.9 mm/s off, most of all where the measured one is near zero.", "Where the asymmetry is near 1, Vzz's sign and axis say little.", "The remaining notes are on the crystal's structure and ground state.", "The magnetic order is undecided, since a rougher run with opposed spins, which are slight within the atomic spheres, ended near or below parallel spins and wasn't followed up. DFT often gives a metal weak moments that the real one lacks, so this one's may not be real."]}, "run_times": {"this_property": ["r²SCAN single point with electric field gradients (18 atoms, 350 k-points, spin-polarised): 11 min on 16 vCPUs (Intel Xeon).", "r²SCAN single point with electric field gradients on a coarser k-mesh as a check (18 atoms, 180 k-points, spin-polarised): 7.9 min on 16 vCPUs (Intel Xeon).", "r²SCAN single point (18 atoms, 180 k-points, spin-polarised): 2.8 min on 16 vCPUs (AMD EPYC).", "Together these used 5.8 vCPU-hours."]}}